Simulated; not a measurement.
{"property": "formation energy and charge levels of a defect in a 2D semiconductor or insulator", "host": "monolayer WSSe (Janus 2H)", "formula": "WSSe", "defect": "an adatom of Li on the S face", "symbol": "Li_ad", "series": ["Adatoms on the S face, in monolayer WSSe, with what is put in changing", "Monolayers with Li as an adatom, with the host changing"], "method": "Plane-wave PAW DFT in our DFT code, on a free-standing monolayer that repeats only in its plane, with no symmetry and no vibrations. r²SCAN+rVV10 made 74 rough relaxations in a cell of 48 sites at one k-point, from different sites, remade bonds, random moves and net spins, and from the lowest neutral shapes among 120 relaxations in a learned potential. The search had no starts from the learned potential PET-MAD. In 3,051 other cases its starts gave a neutral form over 0.1 eV (4% of a typical gap) below the other first starts' in 1.0%, and such a form of another defect in 2.4%. That test covered only neutral states. r²SCAN+rVV10 relaxed the lowest few at each charge in the main cell of 108 sites at Γ, and HSE06, which has no dispersion here, relaxed the lowest few of those, and each charge's shape at the next. r²SCAN+rVV10 also tried HSE06's lowest. rev-vdW-DF2 relaxed only r²SCAN+rVV10's lowest, or failing that HSE06's. Each of these three functionals has its own lattice, which is held. Forces were brought under 0.025 eV/Å. The charges from −2 to +2 were tried. The screened hybrid is a single point on HSE06's structure. It is r²SCAN with a share of exact exchange that follows the sheet's calculated screening, from 7% at short range to 100% at long range. Spin–orbit coupling is only in the values that name it, which are single points with any moment along the normal. Each listed charge's lowest state in the main cell was tested by our DFT code's search for lower electronic states. A charged cell is corrected to a lone defect by our own form of the dielectric-slab correction (after Komsa and others, Phys. Rev. X 4, 031044), with r²SCAN+rVV10's static polarisabilities and the far atoms' potentials.", "lab_check_and_known_error": "This kind missed its lab check for levels, sites and ionisation energies, and passed it for the type of doping. The levels were measured by tunnelling in Mo and W dichalcogenides on substrates, while these sheets are free, and are themselves uncertain by 0.1 to 0.35 eV. With spin–orbit shifts added, HSE06's one-electron levels missed 21 measured depths by 0.30 eV on average (14% of the gap, against a mark of 10%), mostly by being shallower, and ordered 87% of clearly different pairs rightly. Its charge transition levels missed 12 by 0.29 eV (15%), the screened hybrid's by 0.27 (14%), and both ordered only 55% rightly. HSE06 had the measured type of doping in 24 of 26 cases, and the site, shape or spin in 10 of 14, some of them measured on thicker crystals, and two hosts' ionisation energies missed by 3% on average. Before doubtful measurements were set aside those were 25 of 29, 10 of 15 and, for three hosts, 6%. No formation energy was checked against a measurement. In r²SCAN+rVV10, and mostly in Mo and W dichalcogenides, a cell about twice as large moved formation energies and levels by 0.02 eV on average (under 1% of the mean energy or gap), though a shallow carrier's can move by 0.2. In that functional VASP repeated 49 formation energies to 0.02 eV on average (0.7% of their mean size), and 99 levels to under 0.01 eV (0.3% of the gap). In 59 cases from across this kind, a search with three times the starts found an HSE06 state that was over 0.1 eV lower (4% of a typical gap) at 10 of 195 charges, by up to 0.85 eV, though at none in a Mo or W dichalcogenide.", "definitions": "A defect counts as named while its guests stay near their sites and no other atom leaves its own by most of a bond. Other defects of the same atoms, such as swaps, weren't searched in full. Charge transition levels are thermodynamic, between the lowest shapes and spins found at each charge, and include the weakly screened energy of charging a sheet in vacuum. Of the band gaps, only the screened hybrid's and G₀W₀'s have that energy too, so a level just beyond another method's edge (a negative depth) can be inside a free sheet's gap. The screened hybrid's depths can be a few tenths of an eV too large, as its gap is mostly wider than G₀W₀'s and lacks spin–orbit coupling. A substrate or a dielectric would narrow the gap, and make donors and acceptors shallower. A carrier spreads over the cell if its mean weight on the outer half of the atoms is over 60% of that on all. A charge that is only such a carrier isn't counted, and a method that doesn't hold a charge has no value for its levels. A defect that is positive at mid-gap acts as a donor, and one that is negative as an acceptor, while a neutral one may still be a deep trap. There two charges are given where a level lies within 0.1 eV, and a neutral defect's spread carrier counts as given up. The screening length is 2π times the in-plane polarisability. One-electron levels are Kohn–Sham eigenvalues above that method's valence band, aligned by the far atoms with no charge correction. They're among the ten bands on either side of the last filled one, less those that spread over the cell. Without spin or spin–orbit coupling each holds two electrons. HSE06's solid reservoirs have r²SCAN+rVV10's cells, which are scaled to its own minimum unless they hold layers, chains or molecules. In a limit that is rich in one of the host's elements, the monolayer sets the other's, and no further compound is considered. A method in which the monolayer is unstable against its elements has no such limits. Heights count from the bent sheet, and nearest atoms are in Å from the defect's middle, with z along the normal. Moments are Hirshfeld's. A small v is a vacancy.", "notes": ["At the charge +2, r²SCAN+rVV10 didn't hold a further hole at the defect.", "At the charge -2, r²SCAN+rVV10 didn't hold a further electron at the defect."], "host_values": {"vacuum": "Energies count from the mean of the two faces' vacuum levels. In HSE06 that of the S face, at positive z, lies 0.74 eV above the Se face's.", "lattice_constants_Å": {"HSE06": [3.222], "r²SCAN+rVV10": [3.234], "rev-vdW-DF2": [3.238]}, "bonds_in_HSE06_Å": {"W–S": [2.41], "W–Se": [2.52]}, "band_gap_eV": {"HSE06": 2.24, "screened hybrid": 2.76, "r²SCAN+rVV10": 1.85, "rev-vdW-DF2": 1.74, "r²SCAN+rVV10 with spin–orbit coupling": 1.58, "G₀W₀ from r²SCAN, on HSE06's structure": 2.54}, "valence_band_from_the_vacuum_eV": {"HSE06": -5.82, "screened hybrid": -6.12, "r²SCAN+rVV10": -5.67, "rev-vdW-DF2": -5.64, "r²SCAN+rVV10 with spin–orbit coupling": -5.43}, "static_screening_length_in_r²SCAN+rVV10_Å": 41.2, "formation_energy_eV_per_formula_unit": {"HSE06": -2.31, "r²SCAN+rVV10": -2.05, "rev-vdW-DF2": -1.95}}, "formation_energy_when_neutral_eV": {"caution": "Some of these results are doubtful; see the notes after them.", "from bcc Li": {"HSE06": 0.03, "r²SCAN+rVV10": -0.17, "rev-vdW-DF2": -0.12}, "notes_on_the_results": {"caution": ["A carrier spreads over the cell, so this value depends on the cell's size. In r²SCAN+rVV10 it moves by +0.21 eV from Γ to the zone's boundary."]}}, "energy_released_as_the_free_neutral_atom_joins_the_sheet_eV": {"HSE06": 1.53, "r²SCAN+rVV10": 1.79, "rev-vdW-DF2": 1.67}, "charge_with_the_Fermi_level_at_mid_gap": {"HSE06": "+1", "screened hybrid": "+1", "r²SCAN+rVV10": "+1", "rev-vdW-DF2": "+1"}, "charges_stable_within_the_gap": {"HSE06": [1, 0], "screened hybrid": [1, 0]}, "charge_transition_levels": [{"transition": "(+1/0)", "caution": "Some of these results are doubtful; see the notes after them.", "from_the_vacuum_eV": {"HSE06": -4.05, "screened hybrid": -4.1, "r²SCAN+rVV10": -4.22, "rev-vdW-DF2": -4.31, "r²SCAN+rVV10 with spin–orbit coupling": -4.24}, "above_the_valence_band_eV": {"HSE06": 1.76, "screened hybrid": 2.01, "r²SCAN+rVV10": 1.45, "rev-vdW-DF2": 1.33, "r²SCAN+rVV10 with spin–orbit coupling": 1.18}, "below_the_conduction_band_eV": {"HSE06": 0.48, "screened hybrid": 0.75, "r²SCAN+rVV10": 0.4, "rev-vdW-DF2": 0.41, "r²SCAN+rVV10 with spin–orbit coupling": 0.39}, "notes_on_the_results": {"caution": ["A carrier spreads over the cell, so this is a shallow, band-like level whose depth is mostly set by the cell's size, above all in the screened hybrid. In r²SCAN+rVV10 it moves by +0.22 eV from Γ to the zone's boundary."]}}, {"transition": "(0/-1)", "caution": "Some of these results are doubtful; see the notes after them.", "from_the_vacuum_eV": {"HSE06": -3.25, "screened hybrid": -3.3, "rev-vdW-DF2": -3.56}, "above_the_valence_band_eV": {"HSE06": 2.57, "screened hybrid": 2.81, "rev-vdW-DF2": 2.08}, "below_the_conduction_band_eV": {"HSE06": -0.33, "screened hybrid": -0.05, "rev-vdW-DF2": -0.34}, "notes_on_the_results": {"caution": ["A carrier spreads over the cell at one of the two charges, so this value depends on the cell's size."]}}], "agreement_of_the_methods": "HSE06, r²SCAN+rVV10 and rev-vdW-DF2 disagree on the sign of the formation energy from the elements, and span 0.20 eV, or 118% of the largest. HSE06, screened hybrid, r²SCAN+rVV10 and rev-vdW-DF2 agree on its charge at mid-gap. From the vacuum, the 4 functionals' (+1/0) levels span 0.26 eV, or 12% of HSE06's gap. From the vacuum, the 3 functionals' (0/-1) levels span 0.31 eV, or 14% of HSE06's gap.", "states": [{"charge": 1, "method": "HSE06", "net_spin_μB": 0, "structure": "One Li lies 1.52 Å beyond the sheet's outer plane of atoms, in line with a site of W along the normal, with 3 S at 2.42 Å and 1 W at 3.04 Å.", "Bader_charges_e": ["Li +0.91"], "one_electron_levels_in_the_gap_eV": {"HSE06": [], "r²SCAN+rVV10 with spin–orbit coupling": []}, "charge_correction_eV": 0.91, "nearest_atoms": ["Li 0.00 0.00 3.14", "S 1.63 -0.94 1.63", "S -1.63 -0.94 1.63", "S 0.00 1.89 1.63", "W 0.00 0.00 0.10"], "next_states_found": [{"higher_by_eV": {"HSE06": 0.16}, "net_spin_μB": 0, "structure": "One Li lies 1.60 Å beyond the sheet's outer plane of atoms, in a hollow, with 3 S at 2.46 Å."}]}, {"charge": 0, "method": "HSE06", "net_spin_μB": 1, "structure": "One Li lies 1.43 Å beyond the sheet's outer plane of atoms, in line with a site of W along the normal, with 3 S at 2.38 Å and 1 W at 2.95 Å.", "largest_moments_μB": ["W 0.21", "W 0.07", "W 0.07", "W 0.07", "W 0.06", "W 0.06", "W 0.05"], "Bader_charges_e": ["Li +0.90"], "electrons_spread_over_the_cell": 1, "one_electron_levels_in_the_gap_eV": {"HSE06": [], "r²SCAN+rVV10 with spin–orbit coupling": []}, "nearest_atoms": ["Li 0.00 0.00 3.06", "S 0.00 1.89 1.62", "S -1.64 -0.95 1.62", "S 1.64 -0.95 1.62", "W 0.00 0.00 0.11"], "next_states_found": [{"higher_by_eV": {"HSE06": 0.18}, "net_spin_μB": 1, "structure": "One Li lies 1.49 Å beyond the sheet's outer plane of atoms, in a hollow, with 3 S at 2.40 Å."}]}, {"charge": -1, "method": "HSE06", "net_spin_μB": 0, "structure": "One Li lies 1.39 Å beyond the sheet's outer plane of atoms, in line with a site of W along the normal, with 3 S at 2.34 Å and 1 W at 2.92 Å.", "Bader_charges_e": ["Li +0.89"], "one_electron_levels_in_the_gap_eV": {"HSE06": ["0.21: filled, 67% on W, 17% on Se, 16% on S", "1.74: filled, 60% on W, 21% on Se, 17% on S"]}, "charge_correction_eV": 0.65, "nearest_atoms": ["Li 0.00 0.00 3.02", "S -1.72 -0.99 1.78", "S 0.06 1.84 1.57", "S 1.62 -0.87 1.57", "W -0.22 -0.13 0.10"]}], "lowest_neutral_shapes_of_the_search": [{"method": "r²SCAN+rVV10, roughly, in the small cell", "above_the_lowest_eV": 0.0, "net_spin_μB": 1, "structure": "One Li lies 1.46 Å beyond the sheet's outer plane of atoms, in line with a site of W along the normal, with 3 S at 2.37 and 2.39 (×2) Å and 1 W at 2.99 Å."}, {"method": "r²SCAN+rVV10, roughly, in the small cell", "above_the_lowest_eV": 0.15, "net_spin_μB": 1, "structure": "One Li lies 1.53 Å beyond the sheet's outer plane of atoms, in a hollow, with 3 S at 2.40 and 2.43 (×2) Å."}], "run_times": ["r²SCAN+rVV10 single point in our DFT code (48 atoms): 16 s on 4 vCPUs (AMD EPYC).", "r²SCAN+rVV10 rough relaxations of the search, up to eight in turn, in our DFT code, 15 runs (49 atoms): 192 to 8,524 s each on 4 vCPUs (AMD EPYC 9755).", "relaxations with a learned potential, and not DFT (49 atoms): 3 s on one shared H100.", "r²SCAN+rVV10 single point in our DFT code, 4 runs (108 to 109 atoms): 33 to 137 s each on 16 vCPUs (AMD EPYC, AMD EPYC 9755).", "r²SCAN+rVV10 relaxation in our DFT code, 12 runs (109 atoms): 92 to 1,296 s each on 16 vCPUs (AMD EPYC 9755).", "HSE06 single point in our DFT code (108 atoms): 14 s on one H200.", "HSE06 relaxation in our DFT code, 6 runs (109 atoms): 16 to 34 s each on one H100.", "HSE06 search for a lower electronic state in our DFT code, 3 runs (109 atoms): 47 to 66 s each on one H100.", "r²SCAN+rVV10 search for a lower electronic state in our DFT code, 2 runs (109 atoms): 402 to 664 s each on 16 vCPUs (Intel Xeon 6975P-C, Intel Xeon Platinum 8375C).", "screened hybrid single point in our DFT code (108 atoms): 34 s on one H200.", "screened hybrid single point with a search for a lower electronic state in our DFT code, 3 runs (109 atoms): 35 to 120 s each on one H100.", "rev-vdW-DF2 single point in our DFT code (108 atoms): 26 s on 16 vCPUs (AMD EPYC).", "rev-vdW-DF2 relaxation with a search for a lower electronic state in our DFT code, 3 runs (109 atoms): 134 to 269 s each on 16 vCPUs (AMD EPYC 9755, Intel Xeon 6975P-C).", "r²SCAN+rVV10 spin–orbit single point in our DFT code (108 atoms): 15 s on one H200.", "r²SCAN+rVV10 spin–orbit single point with a search for a lower electronic state in our DFT code, 2 runs (109 atoms): 18 to 41 s each on one H100."]}